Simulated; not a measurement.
{"formula": "YCoRhSi2", "space_group": "I-4m2", "property": "optical response and colour of a metal", "method": {"name": "r²SCAN", "program": "dft", "known_error": "In our tests on 21 metals, its reflectance near 633 nm missed the measured one by 4 percentage points in the median, but by 19 to 28 in copper, TiN and AuAl₂, and in an earlier test by 38 in VN."}, "notes": ["The spectrum is that of independent particles, without local fields or spin–orbit coupling. The free electrons' damping isn't calculated, but taken as 0.1 eV. The transitions between bands are smeared by 0.1 eV, and their lifetimes, which would smooth peaks and dips, are left out.", "A reflectance is a flat surface's at normal incidence, and the colour is that of its mirror reflection in daylight. They and ε are means over polarisations. The film is free-standing and has that mean ε, and the sunlight is AM1.5G. The sphere is far smaller than the wavelength, and a value for a range is a mean over photon energy.", "The lowest plasmon is taken as the first energy at which ε₁ rises through zero with an ε₂ under 2, or under 5 if that zero is sharp. The strongest peak of energy loss can lie far higher. Over 8 eV ε₁ often grazes zero, so the plasmon can be many eV wide, and another zero could have counted. Its energy hasn't been tested against measurement.", "The remaining notes are on the crystal's structure and ground state.", "r²SCAN puts the magnetic metals Cr, Fe and Co too low in energy beside many of their compounds, so one that has been made can seem unstable, most of all where that element is among its competing phases."], "values": {"unscreened_plasma_energy_of_free_electrons_eV": 4.09, "least_unscreened_plasma_energy_over_polarisations_eV": 3.48, "polarisation_of_plasmon_and_onset": "along c", "lowest_plasmon_eV": 17.23, "interband_onset_eV": null, "reflectance_percent": {"450 nm": 42, "550 nm": 43, "633 nm": 51, "650 nm": 54}, "permittivity_at_633_nm": {"ε1": -3.1, "ε2": 14}, "interband_ε2": {"0.5 eV": 46, "0.75 eV": 45, "1 eV": 32, "1.25 eV": 23, "1.5 eV": 22, "2 eV": 13, "3 eV": 11, "5 eV": 8.0}, "plasmonic_quality_−ε1/ε2_at_633_nm": 0.22, "colour_CIELAB": {"L*": 73, "a*": 4, "b*": 3, "C*": 4}, "sunlight_absorbed_by_an_opaque_piece_percent": 44, "daylight_through_a_10_nm_film_percent": 35, "width_of_hyperbolic_range_eV": 0.0, "absorption_of_a_small_sphere_in_water_um2_per_um3": {"400 to 700 nm": 19, "700 to 1350 nm": 5.6}, "mean_interband_ε2_from_800_to_2500_nm": 33}, "structure": {"cell": {"a": 3.947, "c": 9.887}, "sites": [["Y", "2a", 0, 0, 0], ["Co", "2c", 0, 0.5, 0.25], ["Rh", "2d", 0, 0.5, 0.75], ["Si", "4e", 0, 0, 0.3749]], "relaxed_in": "r²SCAN", "starting_structure": "a calculated one from the Open Quantum Materials Database"}, "ground_state": {"method": "r²SCAN", "program": "dft", "energy_above_hull_meV_per_atom": 21, "magnetic_order": "none"}, "notes_on_the_results": {"notes": ["The free electrons' plasma energy is 4.09 eV (3.5 across c and 5.1 along c). The plasmon is given for light polarised along c, where the crystal conducts best. That polarisation's ε₁ first rises through zero at 2.04 eV, but with an ε₂ of 7.5 that is too damped to count as a plasmon. The lowest zero that is sharp, or has little loss, is the plasmon at 17.23 eV.", "Up to 8 eV, the mean ε₂ of the transitions between bands has a local peak of 46 at 0.6 eV. For light polarised along c, the ε₂ of the transitions between bands is already over 1 at 0.3 eV, the lowest energy that is looked at, so no onset is given. A clear window, in which it stays under 1 just above the plasmon, is looked for only where the plasmon lies under 5 eV.", "At 633 nm, by axis, ε is −3.9 + 17i across c and −1.5 + 7.1i along c. Depending on the polarisation, it reflects 56% across c and 42% along c, a contrast of 15 points by the unrounded values.", "The absorption of a small sphere of it in water has no strong, clear peak between 0.5 and 5 eV, but rises to 47 μm² per μm³ by 5 eV. The sphere's plasmon needs ε₁ near −3.5 and a small ε₂.", "From 0.55 eV to 1.63 eV, ε₁ is negative for one polarisation and positive for another, and that is the widest of several such stretches. But to count as hyperbolic it has to be larger in size than ε₂ in both, and no such range is 0.05 eV wide. Within that stretch it comes nearest at 0.76 eV, where ε is 13 + 36i across c and −55 + 72i along c."]}, "run_times": {"this_property": ["r²SCAN single point with independent-particle optics (5 atoms, 864 k-points, 66 bands, k·p interpolation between the k-points): 42 s on 4 vCPUs (AMD EPYC)."]}}